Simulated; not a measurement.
{"formula": "YSi", "space_group": "P2_1/m", "property": "relaxed structure and formation energy", "method": {"name": "r²SCAN", "program": "dft", "known_error": "On alloys and other crystals with few anions or none in our tests, it missed measured formation enthalpies by 0.05 eV per atom and volumes by 1.5% on average. Its competing phases and elements may have used any of our builds. Put on one zero, their energies agreed within 0.13 meV per atom in nine of ten, but about one magnetic run in fifty ended in another state."}, "notes": ["A learned potential took the relaxation's first steps, and DFT finished it. No distortion of lower symmetry was looked for, except any that an order of spins or orbitals brings, so the crystal may be unstable against one.", "The hull is built from a list of measured and predicted phases of these elements, in the same method. Most of those were relaxed by a learned potential and then loosely by DFT, which in a few left the potential's cell as it was.", "In our tests the cohesive energies of 22 transition metals missed by 0.4 eV per atom on average, and a compound carries its elements' errors in proportion.", "The states at the Fermi level are averaged over about 0.1 eV.", "A label such as Y1 counts that element's sites, in the structure's order.", "The formation energy is relative to hcp Y (ferromagnetic in r²SCAN, unlike the real metal; the moments lower that metal by about 40 meV per Y atom) and diamond Si."], "values": {"formation_energy_eV_per_atom": -0.901, "energy_above_hull_meV_per_atom": 0, "cohesive_energy_eV_per_atom": 5.29, "band_gap_eV": 0.0, "states_at_fermi_level_per_eV_per_atom": 0.45, "unenhanced_sommerfeld_coefficient_mJ_per_K2_per_mol_of_atoms": 1.07, "density_g_per_cm3": 4.47, "volume_Å3_per_atom": 21.72, "magnetic_order": "none", "dimensions_of_bonding": 3, "is_polar": false, "nearest_neighbours_Å": {"Si–Si": 2.48, "Y–Si": 2.95}, "neighbours": {"Y1, Y2, Y3, Y4, Y5, Y6, Y7, Y8, Y9 and Y10": "7 Si at 2.95 to 3.17 Å and 6 Y at 3.53 to 3.70 Å", "Si1, Si2, Si3, Si4, Si5, Si6, Si7, Si8, Si9 and Si10": "2 Si at 2.48 to 2.49 Å (101° apart) and 7 Y at 2.95 to 3.17 Å"}, "lowest_mixture_of_other_formulas": [{"formula": "Y11Si10", "space_group": "I4/mmm", "share_of_atoms": 0.768, "formation_energy_eV_per_atom": -0.835, "structure_is_by_analogy": true}, {"formula": "Y8Si11", "space_group": "Imm2", "share_of_atoms": 0.232, "formation_energy_eV_per_atom": -0.786, "structure_is_from": "OQMD"}], "energy_above_that_mixture_meV_per_atom": -77}, "measured": ["Measured on YSi (Cmcm): band gap 0 eV (metallic, no gap).", "Measured on YSi (Cmcm): density 4.515 g/cm³ (X-ray).", "Measured on YSi (BCr type, Cmcm): density 4.54 g/cm³.", "Measured on YSi (Cmcm): density 4.53 g/cm³ (X-ray).", "Measured on YSi (Cmcm): formation enthalpy -135 kJ/mol (298 K)."], "structure": {"cell": {"a": 5.7, "b": 3.843, "c": 39.734, "beta": 93.57}, "sites": [["Y", "2e", 0.0114, 0.25, 0.086], ["Y", "2e", 0.0632, 0.25, 0.586], ["Y", "2e", 0.1482, 0.25, 0.7859], ["Y", "2e", 0.2529, 0.25, 0.9859], ["Y", "2e", 0.3216, 0.25, 0.1859], ["Y", "2e", 0.4241, 0.25, 0.3859], ["Y", "2e", 0.4764, 0.25, 0.886], ["Y", "2e", 0.6499, 0.25, 0.286], ["Y", "2e", 0.735, 0.25, 0.4859], ["Y", "2e", 0.8374, 0.25, 0.6859], ["Si", "2e", 0.1254, 0.25, 0.2576], ["Si", "2e", 0.2098, 0.25, 0.4575], ["Si", "2e", 0.3378, 0.25, 0.6575], ["Si", "2e", 0.5114, 0.25, 0.0575], ["Si", "2e", 0.5387, 0.25, 0.5575], ["Si", "2e", 0.6231, 0.25, 0.7575], ["Si", "2e", 0.7533, 0.25, 0.9576], ["Si", "2e", 0.7966, 0.25, 0.1576], ["Si", "2e", 0.9246, 0.25, 0.3575], ["Si", "2e", 0.9517, 0.25, 0.8575]], "relaxed_in": "r²SCAN", "before_relaxation": {"source": "a calculated one from the Open Quantum Materials Database", "space_group": "P2_1/m", "cell": {"a": 5.699, "b": 3.84, "c": 39.691, "beta": 93.59}, "sites": [["Y", "2e", 0.0164, 0.25, 0.0859], ["Y", "2e", 0.0579, 0.25, 0.5859], ["Y", "2e", 0.1373, 0.25, 0.7859], ["Y", "2e", 0.2514, 0.25, 0.986], ["Y", "2e", 0.3324, 0.25, 0.1859], ["Y", "2e", 0.4318, 0.25, 0.3859], ["Y", "2e", 0.4689, 0.25, 0.8859], ["Y", "2e", 0.6617, 0.25, 0.286], ["Y", "2e", 0.7368, 0.25, 0.486], ["Y", "2e", 0.8265, 0.25, 0.6859], ["Si", "2e", 0.1361, 0.25, 0.2576], ["Si", "2e", 0.2126, 0.25, 0.4575], ["Si", "2e", 0.3292, 0.25, 0.6575], ["Si", "2e", 0.5163, 0.25, 0.0576], ["Si", "2e", 0.5335, 0.25, 0.5575], ["Si", "2e", 0.6105, 0.25, 0.7575], ["Si", "2e", 0.7507, 0.25, 0.9575], ["Si", "2e", 0.8056, 0.25, 0.1575], ["Si", "2e", 0.9351, 0.25, 0.3575], ["Si", "2e", 0.9412, 0.25, 0.8576]]}}, "notes_on_the_results": {"notes": ["Another structure of this formula, one from the Materials Project in space group Cmcm, lies 1 meV per atom above the crystal, which counts as a tie, and has nearly the same volume.", "No lower state came from starting with parallel spins."]}, "run_times": {"relaxation_and_ground_state": ["The learned potential PET-MAD, first guess at the structure, which DFT may not use (40 atoms): 17 s on 4 vCPUs (AMD EPYC).", "r²SCAN single point, 5 runs (40 atoms): from 11 s (50 k-points, light settings) to 31 s (50 k-points, spin-polarised, light settings) on 16 vCPUs (AMD EPYC), summing to 1.9 min.", "r²SCAN relaxation (40 atoms, 60 k-points, 5 steps): 45 s on 16 vCPUs (AMD EPYC).", "r²SCAN single point with band energies (40 atoms, 60 k-points, bands at 100 k-points): 59 s on 16 vCPUs (AMD EPYC).", "Together these used 59 vCPU-minutes."]}}